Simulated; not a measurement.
{"formula": "NiNb2O6", "space_group": "Pbcn", "property": "Bader charges", "method": {"name": "r²SCAN+U (U = 2.4 eV on Ni), with Bader's analysis of the density", "program": "our DFT code", "known_error": "In our tests on over 100 crystals, our DFT code's and VASP's mean charges of an element differed by 0.01 e in the median, and by about 0.3 e at most, in perchlorates, where our DFT code's match a calculation with all the electrons."}, "notes": ["Sites are numbered by element in the order of the structure's list, and are given only where an element's atoms differ by 0.05 e or more.", "A Bader charge is not an oxidation state: in a salt it's usually smaller, and in an alloy it also counts how the atoms share the space.", "Our own script averages the atoms' charges, and gives any maximum of the density on a bond between two like atoms of a non-metal or metalloid to those atoms.", "The remaining notes are on the crystal's structure and ground state.", "In our tests on oxides of divalent Mn or Ni, the gap in r²SCAN with a U was mostly too narrow, by up to 1.8 eV.", "r²SCAN+U can choose the wrong magnetic order, or give one to a crystal that really has none."], "caution": "The crystal's structure or ground state is in some doubt; see the notes after the results.", "values": {"mean_charges_e": {"Ni": 1.42, "Nb": 2.85, "O": -1.19}, "charges_of_unlike_sites_e": {"O1": -1.13, "O2": -1.18, "O3": -1.25}, "mean_basin_volumes_Å3": {"Ni": 8.7, "Nb": 9.2, "O": 12.3}}, "structure": {"cell": {"a": 14.083, "b": 5.701, "c": 5.021}, "sites": [["Ni", "4c", 0, 0.1545, 0.25], ["Nb", "8d", 0.1588, 0.3174, 0.7456], ["O", "8d", 0.0787, 0.1156, 0.9108], ["O", "8d", 0.0945, 0.3929, 0.4213], ["O", "8d", 0.2442, 0.3763, 0.0751]], "relaxed_in": "r²SCAN+U (U = 2.4 eV on Ni)", "starting_structure": "a measured one from the Crystallography Open Database"}, "ground_state": {"method": "r²SCAN+U", "program": "our DFT code", "energy_above_hull_meV_per_atom": 0, "magnetic_order": "ferromagnetic", "kind_of_order_is_decided_in_this_method": false}, "notes_on_the_results": {"notes": ["The remaining notes are on the crystal's structure and ground state.", "The magnetic order is undecided, since the lowest states are too close to rank with confidence.", "The gap depends on the order: in r²SCAN+U and on the same k-points, another state, with opposed spins and no net moment, has a gap that is 0.15 eV wider."]}, "run_times": {"this_property": ["Our DFT code, r²SCAN+U single point with Bader charges (36 atoms, 100 k-points, spin-polarised): 97 s on 16 vCPUs (Intel Xeon)."]}}